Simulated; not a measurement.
{"series": "Knocking Hf, kicked with all its shared ligands, off amorphous HfO₂ with 6.7 OH per nm², along the normal, after a modification (4 in the cell, or 3.3 per nm²)", "what_changes": "the modifier, and with it the site", "about": "These values are gathered from the members' own records, and the series may have further members that aren't given here. A pair of members is compared in the methods that have both. The methods disagree on it if two put it in opposite orders, each by more than any stated margin, and it's otherwise too close to tell if one is within that margin. Signs are counted likewise. A percentage is null where the mean size is within the margin. Agreement between methods doesn't show that they're right.", "quantities": [{"quantity": "the least kick that takes it off, in eV", "methods_and_checks": ["Molecular dynamics in r²SCAN in VASP, on few k-points, with each threshold found to within 3%. Where surfaces are compared, each has one site, chosen for its few bonds to the host, and beside a foreign atom if any is. It needn't be the easiest site. A group's atoms all get the same velocity, and the threshold for a recoil of just one of them could be quite different. A sample was searched again in other functionals. Three thresholds in r²SCAN were checked against electron-beam damage. A threshold's largest part is the energy to free an atom, which was checked by 24 elements' cohesive energies, without zero-point or spin–orbit terms. In r²SCAN those are a mean of 0.36 eV (6%) off, and the differences between elements 0.51 eV (25%), of which 94% have the right sign. The three thresholds meet the marks that were set beforehand, and those differences miss theirs, of 20%. Neither check has a surface of this sort, so it's unchecked."], "members": [{"member": "OH replaced by Br: HfBr₂ from atom 82, with 7 bonds to Hf and O", "note": "HfBr₂(OH)₂ leaves. Its own record lists doubts.", "r²SCAN": 22.9}, {"member": "OH replaced by Cl: HfCl₂ from atom 80, with 7 bonds to Hf and O", "note": "HfCl₂(OH)₂ leaves. Its own record lists doubts.", "r²SCAN": 18.7}, {"member": "OH replaced by F: HfF₂ from atom 83, with 5 bonds to Hf and O", "note": "HfF₂(OH)₂ leaves. Its own record lists doubts.", "r²SCAN": 13.5}]}, {"quantity": "the frozen removal energy, in eV", "methods_and_checks": ["In VASP, on few k-points. The energy to take the kicked atoms far away with every atom frozen, theirs and the slab's, as single points on the r²SCAN structure. The slab and the free atoms are each neutral, and each the lowest that a few starting spins led to. The other methods start from r²SCAN's electronic states, and only rVV10 has long-range dispersion. Nothing relaxes, so it's more than a desorption energy. It can't be measured."], "members": [{"member": "OH replaced by Br: HfBr₂ from atom 82, with 7 bonds to Hf and O", "note": "Its own record lists doubts.", "r²SCAN": 20.32, "r²SCAN+rVV10": 20.94, "PBEsol": 20.04, "RPBE": 17.36, "HSE06": 20.25}, {"member": "OH replaced by Cl: HfCl₂ from atom 80, with 7 bonds to Hf and O", "note": "Its own record lists doubts.", "r²SCAN": 20.48, "r²SCAN+rVV10": 21.04, "PBEsol": 20.2, "RPBE": 17.59, "HSE06": 20.4}, {"member": "OH replaced by F: HfF₂ from atom 83, with 5 bonds to Hf and O", "note": "Its own record lists doubts.", "r²SCAN": 16.77, "r²SCAN+rVV10": 17.11, "PBEsol": 16.49, "RPBE": 14.44, "HSE06": 16.56}], "agreement": {"margin": 0.1, "all methods": {"on_each_member's_sign": {"agree": 3, "disagree": 0}, "on_each_pair's_order": {"agree": 2, "disagree": 0, "too_close_to_tell": 1}}, "r²SCAN+rVV10 against r²SCAN": {"on_each_member's_sign": {"agree": 3, "disagree": 0}, "on_each_pair's_order": {"agree": 2, "disagree": 0, "too_close_to_tell": 1}, "mean_difference": 0.507, "mean_absolute_difference_as_percent_of_the_mean_size": 2.6, "mean_absolute_difference_in_changes_between_members_as_percent_of_their_mean_size": 7.5}, "PBEsol against r²SCAN": {"on_each_member's_sign": {"agree": 3, "disagree": 0}, "on_each_pair's_order": {"agree": 3, "disagree": 0}, "mean_difference": -0.28, "mean_absolute_difference_as_percent_of_the_mean_size": 1.5, "mean_absolute_difference_in_changes_between_members_as_percent_of_their_mean_size": 0.0}, "RPBE against r²SCAN": {"on_each_member's_sign": {"agree": 3, "disagree": 0}, "on_each_pair's_order": {"agree": 3, "disagree": 0}, "mean_difference": -2.73, "mean_absolute_difference_as_percent_of_the_mean_size": 14.2, "mean_absolute_difference_in_changes_between_members_as_percent_of_their_mean_size": 17.0}, "HSE06 against r²SCAN": {"on_each_member's_sign": {"agree": 3, "disagree": 0}, "on_each_pair's_order": {"agree": 3, "disagree": 0}, "mean_difference": -0.12, "mean_absolute_difference_as_percent_of_the_mean_size": 0.6, "mean_absolute_difference_in_changes_between_members_as_percent_of_their_mean_size": 3.8}}}]}